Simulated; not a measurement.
{"material": "amorphous Mo₅₂W₂₅Ni₁₄Co₉", "nominal_atomic_percent": {"Co": 9.0, "Mo": 52.0, "Ni": 14.0, "W": 25.0}, "how_its_cells_were_made": "The learned potential PET-OMat-S 1.0 cooled 6 melts of about 100 atoms (starting temperature 2300 to 2700 K) at 18 to 61 K/ps, with its pressure corrected to DFT's, to 45% of their starting temperature, and then to 300 K in a few ps. VASP, in r²SCAN at one k-point, with collinear spin from a ferromagnetic start, then relaxed each glass's atoms and volume at 0 K. So fast a quench leaves more disorder than a real glass has, and the composition may really crystallise or unmix.", "cell": "Number 6 of 6. One cell's values scatter about the glass's.", "atoms_in_the_cell": {"Co": 10, "Mo": 53, "Ni": 14, "W": 25}, "structure": {"method": "A learned potential's quench, relaxed in r²SCAN by VASP.", "cubic_cell_side_angstrom": 11.487, "positions_angstrom": {"Co": [[3.28, 1.17, 9.81], [0.54, 5.36, 7.73], [4.0, 8.26, 9.45], [5.55, 3.84, 1.51], [2.99, 5.85, 9.28], [2.58, 2.73, 4.76], [10.52, 9.8, 2.28], [1.39, 7.59, 8.74], [3.36, 7.17, 7.33], [10.87, 7.9, 7.29]], "Mo": [[6.63, 5.57, 3.42], [4.28, 6.02, 2.16], [8.1, 2.22, 8.54], [9.08, 4.23, 10.65], [9.73, 6.12, 5.99], [7.5, 3.55, 5.54], [8.18, 4.93, 8.09], [2.7, 9.44, 7.57], [0.7, 0.92, 10.39], [2.17, 2.28, 0.68], [1.14, 10.08, 3.65], [11.39, 0.84, 1.76], [7.22, 10.68, 8.06], [0.1, 10.01, 8.71], [2.62, 7.83, 2.88], [0.1, 6.36, 3.59], [8.66, 0.22, 1.75], [7.72, 5.05, 1.19], [8.95, 8.38, 0.58], [10.73, 3.37, 9.0], [7.26, 2.3, 0.21], [4.42, 6.55, 5.22], [0.71, 5.55, 10.52], [1.33, 7.15, 5.82], [9.56, 1.86, 4.1], [7.03, 11.26, 3.75], [9.71, 1.61, 10.91], [7.68, 11.2, 10.74], [2.34, 10.02, 10.19], [3.29, 8.93, 5.13], [0.4, 4.41, 5.24], [6.37, 8.8, 9.94], [8.8, 7.03, 3.26], [1.64, 10.07, 1.17], [4.33, 8.82, 0.79], [5.53, 0.8, 1.53], [10.66, 10.51, 11.34], [7.15, 6.32, 5.71], [7.79, 9.1, 5.43], [5.75, 8.36, 3.64], [10.39, 5.5, 1.27], [2.47, 7.38, 11.42], [5.53, 6.31, 8.37], [2.94, 4.75, 6.88], [4.11, 10.52, 2.98], [10.58, 0.74, 7.02], [5.5, 8.51, 6.98], [5.75, 1.55, 9.3], [7.11, 2.58, 3.07], [4.56, 11.03, 8.23], [10.13, 6.47, 9.18], [0.53, 9.97, 6.1], [6.28, 4.17, 10.22]], "Ni": [[6.64, 7.42, 1.42], [5.02, 10.89, 10.72], [9.61, 0.06, 9.07], [2.42, 0.96, 2.88], [10.53, 8.35, 4.81], [3.3, 0.19, 0.61], [3.47, 3.3, 2.52], [6.12, 1.46, 6.81], [8.36, 9.32, 2.95], [4.65, 2.3, 11.34], [9.5, 9.9, 7.04], [4.14, 3.61, 9.09], [0.06, 3.34, 0.1], [11.47, 8.16, 10.58]], "W": [[0.61, 3.23, 2.87], [5.18, 6.48, 11.08], [5.89, 3.93, 7.45], [8.04, 7.71, 7.78], [9.2, 9.14, 9.56], [9.95, 10.79, 4.44], [1.8, 3.3, 9.34], [0.54, 1.17, 4.72], [1.59, 5.27, 1.49], [5.45, 10.71, 5.67], [6.56, 9.92, 1.33], [1.78, 0.45, 7.95], [2.53, 5.17, 4.0], [9.32, 4.58, 3.78], [8.19, 0.6, 5.98], [4.9, 4.03, 4.79], [9.55, 2.96, 1.68], [9.9, 3.21, 6.47], [1.09, 2.68, 6.92], [4.85, 1.52, 4.19], [0.11, 7.84, 1.48], [3.78, 2.13, 7.03], [2.86, 0.14, 5.45], [3.49, 4.49, 11.37], [7.78, 6.62, 10.39]]}}, "density": {"method": "The volume that VASP's r²SCAN gave after the learned potential's quench.", "known_error": "Against 31 measured amorphous metals it was 3% high on average, and its root-mean-square error in a change was 9%.", "g_per_cm3": 12.2}}